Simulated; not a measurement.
{"formula": "La5Sn13", "space_group": "Immm", "property": "Bader charges", "method": {"name": "r²SCAN, with Bader's analysis of the density", "program": "our DFT code", "known_error": "In our tests on over 100 crystals, our DFT code's and VASP's mean charges of an element differed by 0.01 e in the median, and by about 0.3 e at most, in perchlorates, where our DFT code's match a calculation with all the electrons."}, "notes": ["Sites are numbered by element in the order of the structure's list, and are given only where an element's atoms differ by 0.05 e or more.", "A Bader charge is not an oxidation state: in a salt it's usually smaller, and in an alloy it also counts how the atoms share the space.", "Our own script averages the atoms' charges, and gives any maximum of the density on a bond between two like atoms of a non-metal or metalloid to those atoms.", "Electrons between the atoms, as in an electride, count as an atom's unless the density has a maximum there.", "The values leave out spin–orbit coupling.", "The remaining notes are on the crystal's structure and ground state.", "r²SCAN puts grey tin, the reference for Sn, about 0.1 eV per atom too far below white tin, the metal (against the real difference in Mehl et al., arXiv:2010.07168). So a metal's formation energy can be about 0.1 eV too high for each Sn atom, as our fit to measured intermetallics also finds, with a wide scatter. That changes its energy above the hull only where elemental Sn is a competing phase."], "values": {"mean_charges_e": {"La": 1.36, "Sn": -0.52}, "charges_of_unlike_sites_e": {"La1": 1.24, "La2": 1.39, "La3": 1.38, "Sn1": -0.41, "Sn2": -0.87, "Sn3": -0.26, "Sn4": -0.25, "Sn5": -0.45, "Sn6": -0.88, "Sn7": -0.47}, "mean_basin_volumes_Å3": {"La": 24.1, "Sn": 31.4}}, "structure": {"cell": {"a": 4.462, "b": 4.557, "c": 51.933}, "sites": [["La", "2a", 0, 0, 0], ["La", "4i", 0, 0, 0.3991], ["La", "4j", 0.5, 0, 0.3261], ["Sn", "2c", 0.5, 0.5, 0], ["Sn", "4i", 0, 0, 0.1187], ["Sn", "4i", 0, 0, 0.222], ["Sn", "4i", 0, 0, 0.2772], ["Sn", "4j", 0.5, 0, 0.0514], ["Sn", "4j", 0.5, 0, 0.155], ["Sn", "4j", 0.5, 0, 0.4495]], "relaxed_in": "r²SCAN", "starting_structure": "a guess, made by putting other elements into another crystal's structure, and relaxing or resizing it with learned potentials"}, "ground_state": {"method": "r²SCAN", "program": "our DFT code", "energy_above_hull_meV_per_atom": 13, "magnetic_order": "none"}, "run_times": {"this_property": ["Our DFT code, r²SCAN single point with Bader charges (18 atoms, 169 k-points): 52 s on 16 vCPUs (Intel Xeon)."]}}